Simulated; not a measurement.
{"film": "amorphous In–Ga oxide (In:Ga = 1:2)", "defect": "none", "method": "Plane-wave PAW DFT in VASP 6.6.1, with the potentials In_d, Ga_d_GW, Zn, O and H, at 450 eV, in a periodic amorphous cell of about 72 metal atoms, made self-consistent at the one k-point (¼, ¼, ¼). Each run begins with a rough one in PBEsol, which in a charged cell gives a BRMIX warning, as it starts from neutral atoms. Every run is a single point at a structure that r²SCAN relaxed in our DFT code, in a cell that a learned potential had quenched. r²SCAN and LAK are meta-GGAs, and HSE06 is a screened hybrid. A quadrupole coupling, as NMR sees it, is C_Q = eQV_zz/h, where V_zz is the largest principal value in size of the electric field gradient at the nucleus, with the atoms at rest and no spin. η is that tensor's asymmetry, from 0 to 1, and near 1 the sign of C_Q means little. Q is 2.85783 for ²H, −25.58 for ¹⁷O, 772 for ¹¹⁵In, 107 for ⁷¹Ga and 122 for ⁶⁷Zn, in mb (Pyykkö, Mol. Phys. 116, 1328, 2018), the last good to 8%. The cores are frozen, so their polarisation is left out. Semicore r²SCAN frees the s and p shells under the metals' d shells, with their _sv_GW potentials at 520 eV. In, Ga and Zn count as bonded to O within 2.65, 2.35 and 2.5 Å, and to H within 2.45, 2.2 and 2.25, and H to O within 1.3.", "film's_making": "The film is modelled by 8 cubic, periodic and stoichiometric cells of 180 atoms, with no surface and no hydrogen of their own. A learned potential cooled each from a melt, at 10 K/ps from 1,900 to 700 K, at no pressure. r²SCAN relaxed the cells to zero pressure, though a cube keeps a shear stress of about 1 GPa, and aged them: it put a vacancy (neutral, and +2) or a proton at each O, or a hydride beside each metal atom, relaxed, undid that and relaxed again, and kept any form that was over 0.04 eV lower with no O–O or metal–metal bond. A wider search can still find lower ones. A sputtered or ALD film isn't made so, and its structure may differ.", "known_errors": "Against PySCF's r²SCAN with all electrons in 11 small molecules, the gradients at In, Ga and Zn were on average 10 to 12% too small with the usual potentials, and 2 to 4% with semicore ones, which free the next s and p shells. With either they were about 4% too small at O, and 3% too large at H. In four cells of amorphous InGaZnO₄, semicore potentials raised In's by 10%, Ga's by 9% and Zn's by 4%. No value here is corrected for that. In five defects' cells with the usual potentials, a cutoff of 600 eV or four k-points moved an element's in r²SCAN by under 1% on average. No larger cell was tried, and no second code has repeated a film.", "lab_check": "Against seven measured couplings of Zn, Ga and O in crystalline oxides and hydroxides, r²SCAN's median miss was 20%, which misses our bar of 15%, LAK's 20% and HSE06's 18%. r²SCAN's were 20 to 26% too small at three Ga, 43% at the one Zn, and up to 17% too large at three O. With semicore potentials, which we tried afterwards, its median miss was 18%. We found none at In or H, or in a film.", "series": "Quadrupole couplings: perfect cells of amorphous In–Ga oxide (In:Ga = 1:2)", "cell": {"name": "cell 7", "atoms": "In24 Ga48 O108", "side_Å": 13.11, "film's_density_g/cm³": 5.82}, "¹¹⁵In": {"columns": "the atom (and its neighbours), its shortest and longest bonds in Å, C_Q in MHz in r²SCAN, LAK, HSE06 and semicore r²SCAN, and η in r²SCAN", "rows": ["0 (5 O) 2.07 2.25 -132 -132 -139 -133 0.49", "1 (5 O) 2.11 2.24 -209 -207 -222 -231 0.62", "2 (6 O) 2.11 2.29 108 106 112 120 0.82", "3 (6 O) 2.11 2.37 252 248 263 288 0.33", "4 (6 O) 2.11 2.41 -139 -137 -146 -153 0.97", "5 (7 O) 2.08 2.62 -261 -261 -274 -262 0.33", "6 (5 O) 2.08 2.33 311 307 329 337 0.79", "7 (6 O) 2.02 2.50 287 284 301 320 0.85", "8 (6 O) 2.11 2.35 165 163 171 178 0.66", "9 (5 O) 2.03 2.32 -258 -256 -274 -274 0.69", "10 (6 O) 2.09 2.32 258 255 270 278 0.47", "11 (6 O) 2.10 2.36 250 248 262 283 0.53", "12 (4 O) 2.02 2.10 -287 -284 -305 -310 0.65", "13 (6 O) 2.10 2.48 340 337 357 375 0.26", "14 (5 O) 2.07 2.40 -318 -313 -339 -341 0.47", "15 (6 O) 2.03 2.52 -300 -298 -317 -319 0.44", "16 (5 O) 2.07 2.27 302 298 316 332 0.28", "17 (6 O) 2.00 2.61 -352 -351 -371 -364 0.08", "18 (6 O) 2.05 2.28 -218 -217 -229 -233 0.77", "19 (5 O) 2.09 2.20 -56 -54 -59 -59 0.75", "20 (6 O) 2.10 2.39 148 147 155 161 0.16", "21 (5 O) 2.04 2.34 -287 -284 -304 -316 0.45", "22 (6 O) 2.08 2.25 -233 -230 -244 -247 0.93", "23 (5 O) 2.03 2.23 -288 -287 -305 -305 0.76"], "mean_size_of_C_Q_MHz": {"all": {"r²SCAN": 240, "LAK": 238, "HSE06": 253, "semicore r²SCAN": 259}, "the 9 with 5 O": {"r²SCAN": 240, "LAK": 238, "HSE06": 254, "semicore r²SCAN": 259}, "the 13 with 6 O": {"r²SCAN": 235, "LAK": 232, "HSE06": 246, "semicore r²SCAN": 255}}}, "⁷¹Ga": {"columns": "the atom (and its neighbours), its shortest and longest bonds in Å, C_Q in MHz in r²SCAN, LAK, HSE06 and semicore r²SCAN, and η in r²SCAN", "rows": ["24 (5 O) 1.87 2.10 -20.9 -21.3 -21.7 -22.2 0.25", "25 (5 O) 1.87 2.03 11.5 11.5 11.8 12.4 0.83", "26 (5 O) 1.84 2.25 18.0 18.3 18.5 19.1 0.28", "27 (4 O) 1.80 1.91 15.5 15.6 16.0 17.0 0.84", "28 (4 O) 1.81 1.87 -14.9 -15.1 -15.8 -16.6 0.45", "29 (4 O) 1.77 1.93 -21.6 -21.6 -22.7 -24.1 0.35", "30 (4 O) 1.81 1.89 20.4 20.5 20.9 21.8 0.86", "31 (5 O) 1.87 1.98 10.2 10.3 10.6 11.0 0.67", "32 (5 O) 1.91 2.13 15.8 16.1 16.3 17.4 0.91", "33 (4 O) 1.82 1.88 -19.5 -19.5 -20.3 -21.5 0.53", "34 (4 O) 1.82 1.89 -14.7 -14.6 -15.3 -15.8 0.84", "35 (4 O) 1.80 1.91 -19.0 -19.0 -19.9 -20.8 0.93", "36 (5 O) 1.89 2.05 11.3 11.3 11.5 12.4 0.73", "37 (4 O) 1.83 1.90 -23.3 -23.5 -24.2 -25.2 0.52", "38 (4 O) 1.83 1.87 11.8 11.8 12.2 13.0 0.53", "39 (4 O) 1.84 1.90 -15.5 -15.3 -16.1 -17.0 0.60", "40 (6 O) 1.88 2.20 14.8 14.9 15.2 15.2 0.62", "41 (5 O) 1.87 1.98 12.5 12.5 12.9 13.5 0.63", "42 (4 O) 1.83 1.88 23.2 23.2 23.9 25.1 0.61", "43 (4 O) 1.81 1.86 -11.5 11.5 11.9 -12.5 0.99", "44 (5 O) 1.84 2.11 14.9 15.3 15.5 15.4 0.34", "45 (4 O) 1.81 1.91 26.1 26.2 27.0 28.2 0.41", "46 (4 O) 1.76 1.92 19.2 19.1 19.9 -20.9 0.97", "47 (5 O) 1.87 2.05 -7.2 -7.2 -7.5 -7.8 0.55", "48 (4 O) 1.83 1.85 -13.7 -13.6 -14.4 14.5 0.93", "49 (4 O) 1.79 1.89 -15.1 -15.2 -15.8 -16.4 0.87", "50 (4 O) 1.84 1.87 12.6 12.7 12.9 13.3 0.72", "51 (5 O) 1.84 2.19 36.1 36.3 37.2 39.3 0.18", "52 (5 O) 1.87 2.14 16.9 16.9 17.5 18.6 0.84", "53 (4 O) 1.80 1.87 11.8 11.7 12.1 13.0 0.96", "54 (4 O) 1.80 1.91 16.3 16.4 16.9 18.2 0.44", "55 (4 O) 1.83 1.87 10.4 10.5 11.0 11.4 0.84", "56 (5 O) 1.85 2.04 -10.7 -10.8 -11.1 -11.7 0.54", "57 (4 O) 1.85 1.89 -15.8 -15.8 -16.5 -17.0 0.63", "58 (6 O) 1.91 2.15 19.3 19.6 19.8 20.5 0.17", "59 (4 O) 1.82 1.87 17.5 17.4 18.0 19.3 0.57", "60 (4 O) 1.78 1.84 9.9 9.9 10.2 10.5 0.54", "61 (4 O) 1.86 1.91 16.0 16.0 16.3 17.7 0.95", "62 (6 O) 1.95 2.22 11.6 11.7 11.8 12.8 0.78", "63 (4 O) 1.83 1.91 16.6 16.7 17.0 18.0 0.68", "64 (4 O) 1.77 1.87 -19.4 -19.5 -20.4 -21.0 0.97", "65 (4 O) 1.82 1.98 -14.8 -14.8 -15.4 -16.0 0.49", "66 (4 O) 1.84 1.99 25.5 25.8 26.5 27.5 0.08", "67 (5 O) 1.88 2.06 15.6 15.6 16.0 17.2 0.56", "68 (5 O) 1.85 2.10 -28.2 -28.5 -29.5 -31.2 0.18", "69 (4 O) 1.82 1.91 -23.0 -23.2 -24.3 -25.4 0.19", "70 (4 O) 1.82 1.86 12.4 12.4 12.7 13.4 0.87", "71 (4 O) 1.79 1.92 30.2 30.2 30.9 33.0 0.30"], "mean_size_of_C_Q_MHz": {"all": {"r²SCAN": 16.9, "LAK": 17.0, "HSE06": 17.5, "semicore r²SCAN": 18.4}, "the 31 with 4 O": {"r²SCAN": 17.3, "LAK": 17.4, "HSE06": 18.0, "semicore r²SCAN": 18.9}, "the 14 with 5 O": {"r²SCAN": 16.4, "LAK": 16.6, "HSE06": 17.0, "semicore r²SCAN": 17.8}, "the 3 with 6 O": {"r²SCAN": 15.2, "LAK": 15.4, "HSE06": 15.6, "semicore r²SCAN": 16.2}}}, "¹⁷O": {"columns": "the atom (and its neighbours), its shortest and longest bonds in Å, C_Q in MHz in r²SCAN, LAK, HSE06 and semicore r²SCAN, and η in r²SCAN", "rows": ["72 (In3Ga) 1.93 2.33 2.20 2.13 2.23 2.17 0.14", "73 (InGa2) 1.90 2.18 -3.65 -3.59 -3.70 -3.66 0.57", "74 (InGa2) 1.91 2.11 4.44 4.13 4.65 4.45 0.72", "75 (InGa2) 1.87 2.05 4.78 4.44 4.97 4.78 0.55", "76 (InGa2) 1.84 2.11 4.04 3.74 4.25 4.05 0.57", "77 (InGa2) 1.87 2.18 5.98 5.65 6.19 5.99 0.36", "78 (InGa2) 1.86 2.18 5.20 4.86 5.39 5.22 0.28", "79 (In3) 2.03 2.14 4.60 4.24 4.83 4.59 0.77", "80 (InGa2) 1.87 2.13 3.04 2.83 3.22 3.05 0.76", "81 (InGa2) 1.89 2.02 4.23 4.01 4.41 4.23 0.65", "82 (In3Ga) 1.98 2.50 3.97 3.73 4.14 3.97 0.57", "83 (In2Ga) 1.80 2.20 5.39 5.04 5.59 5.40 0.06", "84 (Ga2) 1.76 1.77 -6.94 -6.40 -7.25 -6.96 0.41", "85 (In2Ga) 1.85 2.09 4.95 4.52 5.24 4.96 0.73", "86 (Ga3) 1.85 1.94 6.16 5.83 6.31 6.17 0.38", "87 (InGa3) 1.86 2.39 3.76 3.65 3.80 3.78 0.36", "88 (InGa2) 1.83 2.07 5.94 5.53 6.16 5.95 0.33", "89 (Ga3) 1.82 1.95 5.43 5.07 5.63 5.45 0.43", "90 (Ga3) 1.81 1.91 4.74 4.34 4.98 4.76 0.83", "91 (InGa2) 1.82 2.19 5.00 4.62 5.26 5.01 0.74", "92 (InGa2) 1.86 2.21 4.03 3.77 4.21 4.03 0.24", "93 (InGa2) 1.82 2.11 6.02 5.64 6.24 6.02 0.11", "94 (Ga3) 1.85 2.02 6.20 5.83 6.38 6.21 0.10", "95 (In2Ga) 1.84 2.27 4.95 4.57 5.21 4.95 0.56", "96 (InGa2) 1.80 2.14 4.34 4.03 4.48 4.35 0.56", "97 (In2Ga) 1.92 2.15 4.22 3.94 4.33 4.22 0.64", "98 (In2Ga) 1.77 2.11 -4.23 -4.01 4.45 -4.23 0.99", "99 (In2Ga2) 1.83 2.62 -3.36 -3.23 -3.46 -3.38 0.62", "100 (In3Ga) 1.90 2.28 2.08 1.97 2.16 2.06 0.67", "101 (InGa2) 1.86 2.32 -4.12 -3.82 -4.33 -4.13 0.93", "102 (In2Ga) 1.91 2.23 -2.65 -2.53 -2.74 -2.65 0.71", "103 (Ga4) 1.87 2.22 2.60 2.45 2.73 2.60 0.29", "104 (In2Ga) 1.89 2.13 5.54 5.23 5.74 5.54 0.21", "105 (Ga3) 1.86 2.06 4.47 4.20 4.64 4.48 0.91", "106 (InGa2) 1.79 2.12 4.98 4.58 5.23 5.00 0.21", "107 (InGa2) 1.83 2.17 4.98 -4.66 5.17 4.99 0.96", "108 (In3Ga) 2.09 2.40 3.70 3.43 3.85 3.71 0.07", "109 (In3) 2.03 2.20 5.62 5.23 5.86 5.61 0.59", "110 (Ga3) 1.87 2.15 4.40 4.18 4.55 4.41 0.89", "111 (In2Ga2) 1.92 2.29 1.43 1.39 1.49 1.45 0.35", "112 (In2Ga) 1.82 2.20 5.60 5.21 5.82 5.60 0.86", "113 (InGa2) 1.88 2.11 5.07 4.71 5.28 5.08 0.06", "114 (Ga2) 1.83 1.83 4.77 4.51 4.92 4.79 0.80", "115 (Ga3) 1.84 2.11 4.50 4.24 4.66 4.51 0.64", "116 (In2Ga) 1.88 2.19 4.35 4.11 4.48 4.35 0.12", "117 (In2Ga) 1.84 2.17 4.11 3.80 4.34 4.11 0.31", "118 (InGa2) 1.83 2.20 5.40 5.08 5.60 5.41 0.42", "119 (Ga3) 1.83 2.13 5.66 5.26 5.89 5.68 0.61", "120 (InGa2) 1.83 2.11 4.76 4.42 4.99 4.77 0.38", "121 (In2Ga) 1.85 2.20 4.66 4.34 4.87 4.66 0.22", "122 (Ga3) 1.81 2.10 5.59 5.22 5.77 5.61 0.62", "123 (In3Ga) 1.98 2.37 3.23 3.02 3.37 3.21 0.22", "124 (In2Ga2) 1.94 2.36 -2.31 -2.24 -2.34 -2.32 0.93", "125 (In3Ga) 2.00 2.32 -1.91 -1.75 -2.04 -1.88 0.99", "126 (Ga3) 1.84 1.93 6.66 6.29 6.82 6.69 0.38", "127 (InGa2) 1.83 2.11 5.52 5.18 5.72 5.52 0.36", "128 (In2Ga2) 1.85 2.46 -3.33 -3.14 -3.48 -3.34 0.70", "129 (Ga3) 1.84 1.90 6.14 5.76 6.32 6.16 0.27", "130 (In2Ga) 1.83 2.20 3.59 3.40 3.76 3.60 0.91", "131 (InGa2) 1.81 2.06 5.38 5.01 5.58 5.39 0.20", "132 (InGa2) 1.86 2.17 4.49 4.18 4.71 4.50 0.86", "133 (In2Ga) 1.85 2.18 -2.77 -2.58 -2.90 -2.77 0.75", "134 (In2Ga) 1.84 2.16 5.75 5.35 5.98 5.75 0.27", "135 (InGa2) 1.84 2.20 -4.31 -4.08 -4.47 -4.32 0.53", "136 (In2Ga2) 1.86 2.19 -1.53 -1.42 -1.61 -1.55 0.46", "137 (InGa2) 1.83 2.29 6.28 5.94 6.46 6.30 0.29", "138 (In2Ga) 1.80 2.22 4.32 3.90 4.60 4.32 0.33", "139 (In2Ga) 1.88 2.11 3.94 3.69 4.15 3.94 0.70", "140 (Ga3) 1.84 1.98 5.25 4.95 5.41 5.26 0.64", "141 (In3Ga) 1.86 2.34 -2.42 -2.31 -2.49 -2.43 0.64", "142 (Ga3) 1.83 1.87 5.49 5.07 5.71 5.51 0.24", "143 (Ga3) 1.88 1.93 6.42 6.07 6.56 6.44 0.26", "144 (In2Ga2) 1.91 2.48 3.23 3.09 3.31 3.23 0.73", "145 (InGa2) 1.84 2.11 4.03 3.79 4.18 4.03 0.29", "146 (InGa2) 1.86 2.10 4.61 4.35 4.71 4.61 0.24", "147 (In2Ga) 1.83 2.18 5.55 5.21 5.77 5.55 0.47", "148 (InGa2) 1.85 2.23 -5.13 -4.88 -5.26 -5.13 0.67", "149 (InGa3) 1.91 2.32 2.99 2.86 3.04 2.99 0.62", "150 (InGa2) 1.82 2.10 7.08 6.72 7.23 7.09 0.35", "151 (InGa2) 1.84 2.15 4.91 4.55 5.14 4.92 0.23", "152 (InGa2) 1.83 2.16 4.17 3.88 4.32 4.18 0.25", "153 (InGa3) 1.91 2.16 -3.37 -3.30 -3.43 -3.39 0.15", "154 (InGa3) 1.90 2.19 2.76 2.55 2.90 2.77 0.91", "155 (InGa2) 1.80 2.08 4.94 4.50 5.21 4.94 0.69", "156 (Ga3) 1.85 1.91 5.59 5.25 5.78 5.61 0.16", "157 (Ga3) 1.87 1.87 6.33 5.96 6.52 6.36 0.23", "158 (InGa2) 1.85 2.10 5.20 4.82 5.42 5.20 0.42", "159 (InGa2) 1.87 2.11 5.17 4.77 5.43 5.18 0.73", "160 (InGa2) 1.84 2.15 6.00 5.62 6.25 6.01 0.54", "161 (InGa3) 1.89 2.45 3.30 3.10 3.40 3.31 0.74", "162 (InGa2) 1.85 2.10 5.15 4.89 5.32 5.16 0.19", "163 (InGa2) 1.87 2.23 5.45 5.13 5.66 5.48 0.60", "164 (Ga3) 1.85 2.10 4.76 4.41 5.00 4.77 0.47", "165 (InGa2) 1.82 2.52 -4.59 -4.34 -4.74 -4.60 0.82", "166 (In2Ga2) 1.88 2.61 3.93 3.79 4.01 3.93 0.47", "167 (InGa2) 1.79 2.08 5.42 5.00 5.66 5.43 0.45", "168 (InGa3) 1.90 2.15 -3.42 -3.26 -3.57 -3.43 0.97", "169 (InGa2) 1.78 2.05 4.80 4.46 5.02 4.81 0.62", "170 (InGa2) 1.79 2.11 5.53 5.18 5.71 5.53 0.52", "171 (In2Ga2) 1.91 2.27 -3.33 -3.23 -3.38 -3.32 0.84", "172 (InGa2) 1.87 2.14 5.66 5.35 5.84 5.67 0.17", "173 (InGa2) 1.85 2.09 6.14 5.63 6.42 6.14 0.41", "174 (InGa2) 1.82 2.14 4.29 3.97 4.45 4.29 0.36", "175 (InGa2) 1.88 2.26 -4.34 -4.14 -4.51 -4.36 0.90", "176 (In2Ga2) 1.87 2.36 2.39 2.29 2.44 2.38 0.84", "177 (In2Ga) 1.81 2.35 4.63 4.39 4.80 4.64 0.93", "178 (InGa2) 1.91 2.10 5.51 5.13 5.76 5.52 0.68", "179 (In2Ga2) 1.97 2.25 -2.11 -2.02 -2.20 -2.13 0.66"], "mean_size_of_C_Q_MHz": {"all": {"r²SCAN": 4.53, "LAK": 4.25, "HSE06": 4.71, "semicore r²SCAN": 4.54}, "the 82 with 3 metals": {"r²SCAN": 4.99, "LAK": 4.67, "HSE06": 5.19, "semicore r²SCAN": 5.0}, "the 24 with 4 metals": {"r²SCAN": 2.86, "LAK": 2.72, "HSE06": 2.95, "semicore r²SCAN": 2.86}}}, "run_times": ["r²SCAN ground state, with core levels and field gradients, in VASP (180 atoms): 566 s on 16 vCPUs (Intel Xeon).", "LAK ground state, with core levels and field gradients, in VASP (180 atoms): 935 s on 16 vCPUs (Intel Xeon).", "HSE06 ground state, with core levels and field gradients, in VASP (180 atoms): 3,976 s on 16 vCPUs (AMD EPYC).", "semicore r²SCAN ground state, with core levels and field gradients, in VASP (180 atoms): 1,909 s on 16 vCPUs (Intel Xeon)."]}